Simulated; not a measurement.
{"formula": "Li2Ba2Pb7(P4O13)2(P2O7)2", "space_group": "P-1", "property": "effective masses", "method": {"name": "r²SCAN without spin–orbit coupling or phonons, as the bare bands' conductivity masses, averaged over each edge's carriers at 300 K", "program": "The DFT code and BoltzTraP2 26.3.1"}, "notes": ["A carrier's mass is the harmonic mean over directions.", "The distance to the next band is the least at one k-point, among the states within 0.1 eV of the edge.", "A density-of-states mass gives the effective density of states at 300 K, and can lie under the conductivity mass where a band isn't parabolic.", "Spin–orbit coupling on its heavy atoms can change the masses markedly.", "Values are capped at 50 mₑ. A heavier mass is only rough, and the interpolation's noise can make it far too light.", "Coordinates of k are in the reciprocal axes of the conventional cell.", "The remaining notes are on the crystal's structure and ground state.", "The gap in r²SCAN is typically 20 to 30% too narrow, by our tests.", "With spin–orbit coupling a gap in r²SCAN is usually too narrow, so it needn't be nearer the real one than the gap without."], "caution": "Some of these results are doubtful; see the notes after them.", "structure": {"cell": {"a": 7.452, "b": 7.808, "c": 15.532, "alpha": 80.38, "beta": 85.29, "gamma": 79.17}, "sites": [["Li", "2i", 0.0001, 0.4911, 0.3102], ["Ba", "2i", 0.1673, 0.0011, 0.2489], ["Pb", "1a", 0, 0, 0], ["Pb", "2i", 0.2364, 0.6394, 0.4963], ["Pb", "2i", 0.3906, 0.3079, 0.003], ["Pb", "2i", 0.4073, 0.6817, 0.7538], ["P", "2i", 0.0292, 0.5996, 0.8777], ["P", "2i", 0.1851, 0.0464, 0.5864], ["P", "2i", 0.2124, 0.6351, 0.1479], ["P", "2i", 0.2811, 0.2689, 0.4239], ["P", "2i", 0.3286, 0.0378, 0.8412], ["P", "2i", 0.3869, 0.2642, 0.6728], ["O", "2i", 0.0044, 0.1593, 0.603], ["O", "2i", 0.0342, 0.6524, 0.7792], ["O", "2i", 0.0492, 0.5829, 0.0987], ["O", "2i", 0.0964, 0.3914, 0.4261], ["O", "2i", 0.1042, 0.2615, 0.0775], ["O", "2i", 0.1503, 0.6407, 0.2419], ["O", "2i", 0.1628, 0.9741, 0.8176], ["O", "2i", 0.1969, 0.8518, 0.6131], ["O", "2i", 0.2196, 0.558, 0.9133], ["O", "2i", 0.2371, 0.8161, 0.0988], ["O", "2i", 0.2564, 0.082, 0.4872], ["O", "2i", 0.2551, 0.4302, 0.6452], ["O", "2i", 0.306, 0.0886, 0.9323], ["O", "2i", 0.3353, 0.2114, 0.3355], ["O", "2i", 0.3379, 0.0974, 0.6394], ["O", "2i", 0.3529, 0.2195, 0.7772], ["O", "2i", 0.3811, 0.4945, 0.1327], ["O", "2i", 0.4138, 0.7402, 0.3469], ["O", "2i", 0.4255, 0.3427, 0.4623], ["O", "2i", 0.4972, 0.0965, 0.172]], "relaxed_in": "r²SCAN", "starting_structure": "a measured one from the Crystallography Open Database"}, "values": {"electron_mass_mₑ": 2.9, "electron_masses_by_direction_mₑ": {"at 19° from a": 1.5, "at 19° from [1−10]": 4.1, "at 3° from the normal to the ab plane": 8.7}, "electron_density_of_states_mass_mₑ": 2.4, "effective_density_of_conduction_states_at_300_K_per_cm3": 9.3e+19, "conduction_bottom_at": "zone-boundary point k = (0.5, 0.5, 0.5)", "distance_to_the_next_conduction_band_eV": 0.2, "hole_mass_mₑ": 14, "hole_masses_by_direction_mₑ": {"at 3° from a": 8.2, "at 12° from the normal to the ac plane": 13, "at 3° from the normal to the ab plane": "over 50"}, "hole_density_of_states_mass_mₑ": 8.9, "effective_density_of_valence_states_at_300_K_per_cm3": 6.7e+20, "valence_top_at": "zone-boundary point k = (0.5, 0.5, 0)", "distance_to_the_next_valence_band_eV": 0.0}, "ground_state": {"method": "r²SCAN", "program": "dft", "energy_above_hull_meV_per_atom": 0, "magnetic_order": "none"}, "notes_on_the_results": {"notes": ["The valence band comes within 0.02 eV of its top at the zone-boundary point k = (0.5, 0.5, 0.5) too.", "Holes, whose edge lies at the zone-boundary point k = (0.5, 0.5, 0): 8.25 mₑ at 3° from a, 12.6 at 12° from the normal to the ac plane and 110 at 3° from the normal to the ab plane, with a harmonic mean of 14.3. Their band comes within 0.02 eV of that edge at the zone-boundary point k = (0.5, 0.5, 0.5), where the gap counts as direct. Their density-of-states mass, with all bands and valleys, is 8.90 mₑ. At the edge's own wavevector, the next band lies 0.04 eV lower. Among the states within 0.1 eV of the edge, that vertical distance falls to zero.", "The remaining notes are on the crystal's structure and ground state.", "The ground state's band edges weren't searched for again with spin–orbit coupling, so its gap with that may be too wide."], "on_the_method": {"known_error": "We have no test on bands as narrow as its holes', whose masses depend strongly on the functional, and whose real carriers often hop as small polarons."}}, "run_times": {"this_property": ["r²SCAN single point with band energies, 5 runs (63 atoms, 12 k-points): from 60 s (bands at 38 k-points) to 4.7 min (bands at 320 k-points) on 16 vCPUs (Intel Xeon), summing to 15 min.", "BoltzTraP2, band interpolation and Boltzmann transport (63 atoms, 12 bands, 359 irreducible k-points): 5 s on 4 vCPUs (Intel Xeon).", "Together these used 4.1 vCPU-hours."]}}